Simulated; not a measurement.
{"formula": "LaCo13", "space_group": "Fm-3c", "property": "electric field gradients and quadrupole couplings", "method": {"name": "r²SCAN", "program": "dft", "known_error": "In our tests on 74 crystals, none a known magnet or with a U, 83 quadrupole couplings lay typically 10% from the measured ones, but small ones can be far off, and in four salts with nearly degenerate d orbitals Fe's Mössbauer splittings were mostly 1.6 to 3 times too large."}, "notes": ["The gradients are for atoms at rest. Vzz is the tensor's principal value of largest size. A coupling is the size of eQVzz/h, for the isotope's tabulated quadrupole moment Q (Stone, IAEA, INDC(NDS)-0833, 2021). A site's number counts its element's sites in the structure's order.", "The gradients are those of the magnetic state, whose order, uneven filling of the orbitals or slight distortion can give a site a gradient or an asymmetry that the structure's symmetry forbids. Where it makes a site's atoms differ, the largest is given. An NQR line leaves out the hyperfine field of that order, which would split it.", "The remaining notes are on the crystal's structure and ground state.", "r²SCAN can give a metal moments that are too large, or that the real one lacks, and can choose the wrong order."], "structure": {"cell": {"a": 11.214}, "sites": [["La", "8a", 0.25, 0.25, 0.25], ["Co", "8b", 0, 0, 0], ["Co", "96i", 0, 0.118, 0.1782]], "relaxed_in": "r²SCAN", "starting_structure": "a measured one from the Crystallography Open Database"}, "values": {"sites": {"La": {"Vzz_1e21_V_per_m2": 0.0}, "Co1": {"Vzz_1e21_V_per_m2": 0.0}, "Co2": {"Vzz_1e21_V_per_m2": -2.07, "asymmetry": 0.55, "Vzz_axis": "along ⟨100⟩", "isotope": "59Co", "quadrupole_coupling_size_MHz": 21.0, "highest_NQR_line_MHz": 4.35}}}, "ground_state": {"method": "r²SCAN", "program": "dft", "energy_above_hull_meV_per_atom": 0, "magnetic_order": "ferromagnetic"}, "notes_on_the_results": {"notes": ["By Löwdin's projections, Co2's d orbitals hold 7.76 electrons, and dxy + dx²−y² − (dxz + dyz)/2 − dz² is +0.01, with z along the axis of Vzz. These counts move charge from anions to cations, so they compare only between sites with like neighbours, and to about 0.03 electron. A positive imbalance makes Vzz more positive, but uneven p orbitals, which aren't counted, often outweigh it."]}, "run_times": {"this_property": ["r²SCAN single point with electric field gradients, 2 runs (28 atoms, spin-polarised): 48 s (6×6×6 k-mesh) and 63 s (7×7×7 k-mesh) on 16 vCPUs (AMD EPYC).", "r²SCAN single point (28 atoms, 7×7×7 k-mesh, spin-polarised): 73 s on 16 vCPUs (AMD EPYC).", "Together these used 49 vCPU-minutes."]}}